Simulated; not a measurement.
{"material": "amorphous Sc₀.₇Tm₀.₃O₀.₉₁N₀.₃₉ on GaN", "family": "amorphous insulators on GaN and silicon carbide", "design": {"channel": "GaN", "host": "Sc", "guest": "Tm", "share": 0.3, "nitrogen": 0.3}, "what": "one cell of amorphous Sc₀.₇Tm₀.₃O₀.₉₁N₀.₃₉", "formula": "Sc32Tm14N18O42", "method": "Quenched from the melt with the learned potential PET-MAD, which also gave the vibrations, and relaxed with its cell in r²SCAN (our DFT code). The gap with vibrations is from one snapshot, so its difference from the gap at rest is noisy. A gap is at Γ. It passes over one filled level for every 20 anions, and up to as many empty ones that are spread over fewer than ten atoms. The optical permittivity is from r²SCAN in VASP.", "check_against_measurements": {"summary": "Barriers for holes were compared with 18 photoemission values from three groups, mostly of simple oxides on GaN. A change of insulator within one group's values was 0.63 eV off, against 1.03 eV for predicting no change, but among the metal oxides alone it was hardly better than predicting no change. Barriers for electrons failed the same check (1.6 eV off, no better than no change), and oxynitrides, the interface's own dipole and the other properties are unchecked.", "properties": {"barrier for holes": {"bar": "missed, with an error in a change of 0.63 eV, where 0.5 was allowed and predicting no change gives 1.03", "least_change_taken_as_resolved": "0.65 eV"}}, "failed": {"barrier for electrons": "an error in a change of 1.63 eV, against a bar of 0.50 and 1.60 for predicting no change"}}, "known_limit": "Against 12 measured cases on GaN and SiC, ten of this method's conduction edges were within about 0.8 eV, as often high as low. MgO's was about 3 eV too low, and that of an oxide of Al and Ti 1.5 eV too high. So a change in the barrier for electrons between insulators was no better than predicting none. Where our DFT code holds a lanthanide's 4f shell in the core, it uses pslibrary's PAW files with an added f projector. That projector was set by agreement with VASP, so a repeat in VASP isn't wholly independent.", "caveats": ["The learned potential treated Tm as Lu. DFT has Tm with its 4f shell in the core, so the edges leave out any 4f levels.", "By our own rule, a cell is partly crystallised if its cations' strongest Bragg peak is over half a perfect crystal's. Glassy ones have 0.15 to 0.4 of it, and some lie between.", "The hybrid's gaps of these glasses can miss those of real films by about 2 eV either way. Silica's is 9.9 eV against a measured 8.9 (Afanas'ev and Stesmans, 2000), and MgO's barriers on GaN are 2.3 eV for holes and 0.1 for electrons, against a measured 1.2 and 2.8 (Supardan and colleagues, 2019)."], "quench_ps": 13.8, "partly_crystallised": true, "gap_ev": {"r2scan": 2.879, "hse06": 3.702, "dielectric_dependent_pbe0": 4.132, "dielectric_dependent_pbe0_with_vibrations": 3.817}, "cations": {"Sc": {"anions_around": 5.188, "median_bond_angstrom": 2.11}, "Tm": {"anions_around": 6.214, "median_bond_angstrom": 2.295}}, "largest_force_left_ev_angstrom": 0.021, "structure_from_learned_potential": {"lattice_angstrom": [[11.293, 0.0, 0.0], [0.0, 11.293, 0.0], [0.0, 0.0, 11.293]], "sites_fractional": [["O", 0.9963, 0.735, 0.564], ["O", 0.0606, 0.6292, 0.1435], ["O", 0.5712, 0.6844, 0.3489], ["Tm", 0.196, 0.3765, 0.9508], ["N", 0.3419, 0.5249, 0.7139], ["O", 0.3306, 0.5501, 0.3263], ["Tm", 0.2714, 0.9716, 0.1931], ["Tm", 0.3637, 0.3075, 0.7115], ["Sc", 0.3618, 0.5542, 0.5207], ["O", 0.3809, 0.1203, 0.1551], ["Sc", 0.2406, 0.9257, 0.8278], ["O", 0.5532, 0.0875, 0.9921], ["N", 0.8958, 0.3453, 0.1785], ["Sc", 0.7013, 0.5764, 0.9609], ["Sc", 0.5275, 0.3685, 0.9498], ["O", 0.5455, 0.3193, 0.7665], ["Sc", 0.7077, 0.3159, 0.1772], ["Tm", 0.1794, 0.4375, 0.3712], ["O", 0.6709, 0.7523, 0.9123], ["O", 0.5551, 0.7288, 0.6929], ["Sc", 0.5507, 0.7912, 0.5236], ["Sc", 0.9733, 0.5754, 0.4932], ["Sc", 0.9075, 0.5434, 0.1989], ["Tm", 0.0325, 0.032, 0.0054], ["N", 0.5346, 0.4847, 0.5284], ["N", 0.6722, 0.0224, 0.7611], ["Sc", 0.0449, 0.2021, 0.7963], ["O", 0.4071, 0.639, 0.1347], ["O", 0.6624, 0.2016, 0.5132], ["N", 0.8981, 0.8081, 0.8274], ["Sc", 0.3098, 0.6539, 0.8428], ["O", 0.4018, 0.8047, 0.8877], ["O", 0.9019, 0.1458, 0.404], ["O", 0.1558, 0.7532, 0.8304], ["Tm", 0.9003, 0.3362, 0.4154], ["N", 0.2039, 0.3924, 0.159], ["Sc", 0.0388, 0.8492, 0.7024], ["N", 0.2093, 0.8845, 0.6362], ["O", 0.9749, 0.8466, 0.0691], ["Sc", 0.063, 0.2633, 0.1723], ["N", 0.5117, 0.951, 0.5845], ["O", 0.0146, 0.499, 0.8103], ["O", 0.4094, 0.2931, 0.3384], ["Sc", 0.3385, 0.001, 0.5905], ["Sc", 0.869, 0.8349, 0.4684], ["Sc", 0.2933, 0.215, 0.438], ["Sc", 0.2353, 0.576, 0.1454], ["N", 0.38, 0.04, 0.7803], ["O", 0.7251, 0.9122, 0.3745], ["N", 0.0563, 0.2406, 0.9822], ["Sc", 0.5212, 0.9045, 0.7722], ["O", 0.2463, 0.041, 0.4139], ["Sc", 0.5615, 0.3297, 0.4307], ["Sc", 0.0628, 0.0689, 0.3734], ["O", 0.6774, 0.8784, 0.1188], ["O", 0.2724, 0.3767, 0.5321], ["Tm", 0.561, 0.0273, 0.1671], ["Tm", 0.7508, 0.7294, 0.7313], ["N", 0.8705, 0.6996, 0.3056], ["O", 0.8739, 0.2703, 0.7922], ["O", 0.8953, 0.9443, 0.6041], ["O", 0.5274, 0.5421, 0.9145], ["Sc", 0.7059, 0.7708, 0.2575], ["Sc", 0.3667, 0.2965, 0.16], ["O", 0.3738, 0.7396, 0.4787], ["O", 0.6628, 0.1599, 0.2615], ["O", 0.6512, 0.6331, 0.1283], ["O", 0.0, 0.4849, 0.3436], ["Tm", 0.7026, 0.1568, 0.9024], ["O", 0.5182, 0.3839, 0.1347], ["Sc", 0.7392, 0.0862, 0.4021], ["Tm", 0.5155, 0.7669, 0.0424], ["N", 0.7067, 0.3386, 0.9913], ["Tm", 0.5483, 0.5244, 0.7209], ["O", 0.1642, 0.5876, 0.5076], ["O", 0.1827, 0.3125, 0.7646], ["O", 0.7439, 0.5463, 0.7747], ["Tm", 0.1773, 0.7854, 0.4782], ["Sc", 0.3784, 0.1076, 0.9576], ["O", 0.0858, 0.074, 0.1976], ["N", 0.3613, 0.2873, 0.9575], ["Sc", 0.5711, 0.1176, 0.6432], ["N", 0.8412, 0.0419, 0.9578], ["Sc", 0.5362, 0.5341, 0.225], ["O", 0.2347, 0.9884, 0.004], ["O", 0.8742, 0.5546, 0.0148], ["O", 0.4039, 0.1813, 0.573], ["O", 0.2108, 0.7868, 0.2702], ["O", 0.2145, 0.5684, 0.9672], ["Sc", 0.8582, 0.9952, 0.7706], ["Sc", 0.1478, 0.4631, 0.6652], ["Sc", 0.879, 0.4276, 0.7022], ["Sc", 0.0223, 0.7866, 0.2276], ["O", 0.1204, 0.2522, 0.3626], ["Sc", 0.8078, 0.8677, 0.9894], ["N", 0.01, 0.3987, 0.5749], ["Tm", 0.8947, 0.3637, 0.976], ["O", 0.0257, 0.8928, 0.3804], ["N", 0.6743, 0.4304, 0.3217], ["O", 0.8157, 0.4842, 0.5328], ["Tm", 0.0226, 0.6645, 0.9355], ["Sc", 0.388, 0.7384, 0.2945], ["O", 0.733, 0.7269, 0.5382], ["Sc", 0.6818, 0.5639, 0.4513], ["N", 0.0593, 0.0234, 0.8055], ["N", 0.442, 0.8781, 0.1941]]}, "structure_after_r2scan": {"lattice_angstrom": [[11.18, 0.234, -0.249], [0.234, 11.313, -0.004], [-0.249, -0.004, 11.515]], "sites_fractional": [["O", 0.9986, 0.7388, 0.5634], ["O", 0.0668, 0.6284, 0.1494], ["O", 0.5702, 0.6828, 0.3477], ["Tm", 0.1894, 0.3778, 0.9443], ["N", 0.3371, 0.5447, 0.698], ["O", 0.3415, 0.5484, 0.3136], ["Tm", 0.2702, 0.9738, 0.1986], ["Tm", 0.3744, 0.2425, 0.7549], ["Sc", 0.3625, 0.5575, 0.5115], ["O", 0.3853, 0.1158, 0.1597], ["Sc", 0.2327, 0.9232, 0.8307], ["O", 0.545, 0.0372, 0.9931], ["N", 0.9001, 0.3536, 0.1663], ["Sc", 0.695, 0.5899, 0.9577], ["Sc", 0.5216, 0.3818, 0.9564], ["O", 0.5383, 0.3274, 0.7819], ["Sc", 0.7152, 0.3215, 0.1738], ["Tm", 0.1837, 0.4415, 0.3526], ["O", 0.6638, 0.7621, 0.9094], ["O", 0.553, 0.7263, 0.697], ["Sc", 0.5389, 0.7827, 0.533], ["Sc", 0.9828, 0.5806, 0.4893], ["Sc", 0.9094, 0.5465, 0.195], ["Tm", 0.0273, 0.0306, 0.0074], ["N", 0.5407, 0.4899, 0.5268], ["N", 0.6612, 0.0272, 0.7601], ["Sc", 0.0469, 0.1995, 0.7959], ["O", 0.406, 0.6492, 0.1317], ["O", 0.6648, 0.1934, 0.496], ["N", 0.8945, 0.8057, 0.8302], ["Sc", 0.3143, 0.6529, 0.8402], ["O", 0.396, 0.8095, 0.8853], ["O", 0.9146, 0.1602, 0.4092], ["O", 0.1514, 0.7539, 0.8345], ["Tm", 0.8992, 0.3492, 0.4237], ["N", 0.2086, 0.3904, 0.1501], ["Sc", 0.0332, 0.8448, 0.7059], ["N", 0.2031, 0.8862, 0.6428], ["O", 0.9736, 0.8468, 0.0732], ["Sc", 0.066, 0.2653, 0.1654], ["N", 0.4988, 0.941, 0.5948], ["O", 0.0132, 0.4869, 0.842], ["O", 0.4174, 0.2847, 0.338], ["Sc", 0.3263, 0.0019, 0.5982], ["Sc", 0.8633, 0.8394, 0.4706], ["Sc", 0.3027, 0.2164, 0.4386], ["Sc", 0.2425, 0.5724, 0.1366], ["N", 0.3633, 0.0469, 0.7904], ["O", 0.7219, 0.9261, 0.3628], ["N", 0.056, 0.2387, 0.9787], ["Sc", 0.5186, 0.9048, 0.7809], ["O", 0.2458, 0.0416, 0.4238], ["Sc", 0.5666, 0.3361, 0.4287], ["Sc", 0.0678, 0.0754, 0.3688], ["O", 0.6826, 0.8704, 0.121], ["O", 0.2791, 0.3813, 0.5121], ["Tm", 0.5693, 0.0183, 0.1778], ["Tm", 0.7477, 0.7257, 0.7281], ["N", 0.873, 0.7015, 0.31], ["O", 0.8824, 0.2788, 0.7804], ["O", 0.8802, 0.9412, 0.6099], ["O", 0.5159, 0.5553, 0.9098], ["Sc", 0.7024, 0.7692, 0.2612], ["Sc", 0.3743, 0.2938, 0.1603], ["O", 0.3686, 0.7389, 0.4741], ["O", 0.6792, 0.1622, 0.2414], ["O", 0.6491, 0.6328, 0.1278], ["O", 0.9961, 0.4818, 0.3435], ["Tm", 0.6742, 0.1439, 0.9127], ["O", 0.5174, 0.3905, 0.1376], ["Sc", 0.7565, 0.0955, 0.3846], ["Tm", 0.511, 0.7751, 0.0435], ["N", 0.6985, 0.3321, 0.9912], ["Tm", 0.5433, 0.512, 0.7203], ["O", 0.1675, 0.5933, 0.4818], ["O", 0.1918, 0.3034, 0.7612], ["O", 0.7435, 0.5448, 0.7813], ["Tm", 0.1728, 0.7928, 0.4793], ["Sc", 0.3714, 0.0917, 0.9757], ["O", 0.0839, 0.0758, 0.1956], ["N", 0.3682, 0.2749, 0.9605], ["Sc", 0.582, 0.0946, 0.6139], ["N", 0.8316, 0.0382, 0.9567], ["Sc", 0.5372, 0.5406, 0.2245], ["O", 0.2314, 0.9808, 0.0117], ["O", 0.8679, 0.5644, 0.0164], ["O", 0.4071, 0.1729, 0.5816], ["O", 0.208, 0.802, 0.2737], ["O", 0.222, 0.5669, 0.9637], ["Sc", 0.8522, 0.9956, 0.7759], ["Sc", 0.1821, 0.4437, 0.6465], ["Sc", 0.8956, 0.4378, 0.7062], ["Sc", 0.0203, 0.7895, 0.2316], ["O", 0.1335, 0.2548, 0.3517], ["Sc", 0.8048, 0.8661, 0.9905], ["N", 0.0203, 0.4092, 0.5772], ["Tm", 0.8875, 0.3676, 0.9646], ["O", 0.0165, 0.9023, 0.382], ["N", 0.6849, 0.4291, 0.3287], ["O", 0.8236, 0.5016, 0.5412], ["Tm", 0.0231, 0.6634, 0.939], ["Sc", 0.3853, 0.7386, 0.294], ["O", 0.7251, 0.7369, 0.5363], ["Sc", 0.6829, 0.5674, 0.4537], ["N", 0.0497, 0.0198, 0.8097], ["N", 0.4462, 0.8765, 0.2039]]}, "run_times": ["r²SCAN and HSE06 on the channel's crystal in our DFT code (4 atoms): 11 s on 16 vCPUs (Intel Xeon).", "melt, quench and vibrations of the glass with PET-MAD, 6 runs (106 atoms): 1,548 to 1,839 s each on 4 vCPUs (AMD EPYC).", "r²SCAN relaxation of the glass in our DFT code, 6 runs (106 atoms): 360 to 896 s each on 16 vCPUs (Intel Xeon).", "levels of the glass in our DFT code, once with HSE06 and twice with dielectric-dependent PBE0, 6 runs (106 atoms): 479 to 901 s each on 16 vCPUs (Intel Xeon).", "melt and quench of the insulator on the channel with PET-MAD, 10 runs (291 atoms): 1,025 to 1,827 s each on 16 vCPUs (AMD EPYC).", "r²SCAN relaxation of the stack in our DFT code, 10 runs (381 atoms): 615 to 1,310 s each on 16 vCPUs (Intel Xeon)."]}